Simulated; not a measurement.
{"series": "On GaF₃(01-12) at its fivefold site, one Ga atom takes one hfac after another", "what_changes": "their number", "about": "These values are gathered from the members' own records, and the series may have further members that aren't given here. A pair of members is compared in the methods that have both. The methods disagree on it if two put it in opposite orders, each by more than any stated margin, and it's otherwise too close to tell if one is within that margin. Signs are counted likewise. A percentage is null where the mean size is within the margin. Agreement between methods doesn't show that they're right.", "quantities": [{"quantity": "the energy to take up the last ligand from its acid, in eV", "methods_and_checks": ["A model of a step in thermal atomic layer etching. Materials and reagents are varied systematically, so this pair needn't be a known or workable etch. Each value is the energy of its equation's right side less the left, so a large positive one is a very unfavourable step. What isn't in square brackets is a gas. Each gas is the one written molecule, though some would condense or form dimers, as those of Al and Ga do strongly. Plane-wave PAW DFT, with no zero-point terms. Learned potentials proposed the structures, r²SCAN+rVV10 converged them, and any other method is a single point on those. RPBE has no dispersion term, so can put a state that dispersion binds, as it does a large adsorbed molecule, far too high. This sort missed our check against the temperatures at which chlorosilanes and TiCl₄ begin to etch fluoride powders, which tests only an order. Over 17 cases, the energy of an atom's whole removal from one flat face in r²SCAN+rVV10 put 28 of 38 like pairs (74%) in the measured order, where the mark was 75% and chance gives 50%. Those cases rest on seven slabs, and no other ligand or sort of surface was tested. With two or more ligands on the atom, one search alone can miss a far lower form. "], "members": [{"member": "1", "note": "[surface] + Hhfac → [Ga with 1 hfac] + HF. hfac is hexafluoroacetylacetonate.", "r²SCAN+rVV10": -1.05, "HSE06-D3(BJ)": -0.7, "rev-vdW-DF2": -0.6, "RPBE": 0.67, "ωB97M-V": -1.02}, {"member": "2", "note": "[Ga with 1 hfac] + Hhfac → [Ga with 2 hfac] + HF. hfac is hexafluoroacetylacetonate. By a learned potential, the surface with 2 hfac on its Ga atom and 2 F fewer is metastable by about 1.6 eV.", "r²SCAN+rVV10": 0.64, "HSE06-D3(BJ)": 0.89, "rev-vdW-DF2": 0.87, "RPBE": 2.25, "ωB97M-V": 0.52}, {"member": "3", "note": "[Ga with 2 hfac] + Hhfac → [Ga with 3 hfac] + HF. hfac is hexafluoroacetylacetonate. By a learned potential, the surface with 3 hfac on its Ga atom and 3 F fewer is metastable by about 2.7 eV. Its own record lists a doubt.", "r²SCAN+rVV10": 0.67, "HSE06-D3(BJ)": 0.86, "rev-vdW-DF2": 0.78, "RPBE": 1.49, "ωB97M-V": 0.69}], "agreement": {"margin": 0.03, "all methods but RPBE": {"on_each_member's_sign": {"agree": 3, "disagree": 0}, "on_each_pair's_order": {"agree": 2, "disagree": 1}}, "all methods": {"on_each_member's_sign": {"agree": 2, "disagree": 1}, "on_each_pair's_order": {"agree": 2, "disagree": 1}}, "HSE06-D3(BJ) against r²SCAN+rVV10": {"on_each_member's_sign": {"agree": 3, "disagree": 0}, "on_each_pair's_order": {"agree": 2, "disagree": 0, "too_close_to_tell": 1}, "mean_difference": 0.263, "mean_absolute_difference_as_percent_of_the_mean_size": 33.5, "mean_absolute_difference_in_changes_between_members_as_percent_of_their_mean_size": 9.3}, "rev-vdW-DF2 against r²SCAN+rVV10": {"on_each_member's_sign": {"agree": 3, "disagree": 0}, "on_each_pair's_order": {"agree": 2, "disagree": 0, "too_close_to_tell": 1}, "mean_difference": 0.263, "mean_absolute_difference_as_percent_of_the_mean_size": 33.5, "mean_absolute_difference_in_changes_between_members_as_percent_of_their_mean_size": 19.8}, "ωB97M-V against r²SCAN+rVV10": {"on_each_member's_sign": {"agree": 3, "disagree": 0}, "on_each_pair's_order": {"agree": 2, "disagree": 0, "too_close_to_tell": 1}, "mean_difference": -0.0233, "mean_absolute_difference_as_percent_of_the_mean_size": 7.2, "mean_absolute_difference_in_changes_between_members_as_percent_of_their_mean_size": 8.7}, "RPBE against r²SCAN+rVV10": {"on_each_member's_sign": {"agree": 2, "disagree": 1}, "on_each_pair's_order": {"agree": 2, "disagree": 0, "too_close_to_tell": 1}, "mean_difference": 1.38, "mean_absolute_difference_as_percent_of_the_mean_size": 175.8, "mean_absolute_difference_in_changes_between_members_as_percent_of_their_mean_size": 52.3}}}, {"quantity": "the energy for the atom to leave with its ligands, in eV", "methods_and_checks": ["A model of a step in thermal atomic layer etching. Materials and reagents are varied systematically, so this pair needn't be a known or workable etch. Each value is the energy of its equation's right side less the left, so a large positive one is a very unfavourable step. What isn't in square brackets is a gas. Each gas is the one written molecule, though some would condense or form dimers, as those of Al and Ga do strongly. Plane-wave PAW DFT, with no zero-point terms. Learned potentials proposed the structures, r²SCAN+rVV10 converged them, and any other method is a single point on those. RPBE has no dispersion term, so can put a state that dispersion binds, as it does a large adsorbed molecule, far too high. This sort missed our check against the temperatures at which chlorosilanes and TiCl₄ begin to etch fluoride powders, which tests only an order. Over 17 cases, the energy of an atom's whole removal from one flat face in r²SCAN+rVV10 put 28 of 38 like pairs (74%) in the measured order, where the mark was 75% and chance gives 50%. Those cases rest on seven slabs, and no other ligand or sort of surface was tested. With two or more ligands on the atom, one search alone can miss a far lower form. "], "members": [{"member": "1", "note": "[Ga with 1 hfac] → [vacancy] + GaF₂(hfac). In r²SCAN+rVV10 the vacancy can heal by 1.1 eV.", "r²SCAN+rVV10": 4.95, "HSE06-D3(BJ)": 4.11, "rev-vdW-DF2": 3.65, "RPBE": 1.11, "ωB97M-V": 4.72}, {"member": "2", "note": "[Ga with 2 hfac] → [vacancy] + GaF(hfac)₂. By a learned potential, the surface with 2 hfac on its Ga atom and 2 F fewer is metastable by about 1.6 eV. In r²SCAN+rVV10 the vacancy can heal by 1.1 eV.", "r²SCAN+rVV10": 4.09, "HSE06-D3(BJ)": 3.05, "rev-vdW-DF2": 2.67, "RPBE": -1.02, "ωB97M-V": 3.97}, {"member": "3", "note": "[Ga with 3 hfac] → [vacancy] + Ga(hfac)₃. By a learned potential, the surface with 3 hfac on its Ga atom and 3 F fewer is metastable by about 2.7 eV. In r²SCAN+rVV10 the vacancy can heal by 1.1 eV. Its own record lists a doubt.", "r²SCAN+rVV10": 2.9, "HSE06-D3(BJ)": 1.75, "rev-vdW-DF2": 1.49, "RPBE": -2.5, "ωB97M-V": 2.76}], "agreement": {"margin": 0.03, "all methods but RPBE": {"on_each_member's_sign": {"agree": 3, "disagree": 0}, "on_each_pair's_order": {"agree": 3, "disagree": 0}}, "all methods": {"on_each_member's_sign": {"agree": 1, "disagree": 2}, "on_each_pair's_order": {"agree": 3, "disagree": 0}}, "HSE06-D3(BJ) against r²SCAN+rVV10": {"on_each_member's_sign": {"agree": 3, "disagree": 0}, "on_each_pair's_order": {"agree": 3, "disagree": 0}, "mean_difference": -1.01, "mean_absolute_difference_as_percent_of_the_mean_size": 25.4, "mean_absolute_difference_in_changes_between_members_as_percent_of_their_mean_size": 15.1}, "rev-vdW-DF2 against r²SCAN+rVV10": {"on_each_member's_sign": {"agree": 3, "disagree": 0}, "on_each_pair's_order": {"agree": 3, "disagree": 0}, "mean_difference": -1.38, "mean_absolute_difference_as_percent_of_the_mean_size": 34.6, "mean_absolute_difference_in_changes_between_members_as_percent_of_their_mean_size": 5.9}, "ωB97M-V against r²SCAN+rVV10": {"on_each_member's_sign": {"agree": 3, "disagree": 0}, "on_each_pair's_order": {"agree": 3, "disagree": 0}, "mean_difference": -0.163, "mean_absolute_difference_as_percent_of_the_mean_size": 4.1, "mean_absolute_difference_in_changes_between_members_as_percent_of_their_mean_size": 5.4}, "RPBE against r²SCAN+rVV10": {"on_each_member's_sign": {"agree": 1, "disagree": 2}, "on_each_pair's_order": {"agree": 3, "disagree": 0}, "mean_difference": -4.78, "mean_absolute_difference_as_percent_of_the_mean_size": 120.2, "mean_absolute_difference_in_changes_between_members_as_percent_of_their_mean_size": 76.1}}}, {"quantity": "the energy of the whole removal from this site, in eV", "methods_and_checks": ["A model of a step in thermal atomic layer etching. Materials and reagents are varied systematically, so this pair needn't be a known or workable etch. Each value is the energy of its equation's right side less the left, so a large positive one is a very unfavourable step. What isn't in square brackets is a gas. Each gas is the one written molecule, though some would condense or form dimers, as those of Al and Ga do strongly. Plane-wave PAW DFT, with no zero-point terms. Learned potentials proposed the structures, r²SCAN+rVV10 converged them, and any other method is a single point on those. RPBE has no dispersion term, so can put a state that dispersion binds, as it does a large adsorbed molecule, far too high. This sort missed our check against the temperatures at which chlorosilanes and TiCl₄ begin to etch fluoride powders, which tests only an order. Over 17 cases, the energy of an atom's whole removal from one flat face in r²SCAN+rVV10 put 28 of 38 like pairs (74%) in the measured order, where the mark was 75% and chance gives 50%. Those cases rest on seven slabs, and no other ligand or sort of surface was tested. With two or more ligands on the atom, one search alone can miss a far lower form. "], "members": [{"member": "1", "note": "[surface] + Hhfac → [vacancy] + GaF₂(hfac) + HF. In r²SCAN+rVV10 the vacancy can heal by 1.1 eV.", "r²SCAN+rVV10": 3.9, "HSE06-D3(BJ)": 3.41, "rev-vdW-DF2": 3.05, "RPBE": 1.78, "ωB97M-V": 3.71}, {"member": "2", "note": "[surface] + 2 Hhfac → [vacancy] + GaF(hfac)₂ + 2 HF. In r²SCAN+rVV10 the vacancy can heal by 1.1 eV.", "r²SCAN+rVV10": 3.68, "HSE06-D3(BJ)": 3.24, "rev-vdW-DF2": 2.95, "RPBE": 1.9, "ωB97M-V": 3.48}, {"member": "3", "note": "[surface] + 3 Hhfac → [vacancy] + Ga(hfac)₃ + 3 HF. In r²SCAN+rVV10 the vacancy can heal by 1.1 eV. Its own record lists a doubt.", "r²SCAN+rVV10": 3.16, "HSE06-D3(BJ)": 2.81, "rev-vdW-DF2": 2.54, "RPBE": 1.91, "ωB97M-V": 2.95}], "agreement": {"margin": 0.03, "all methods but RPBE": {"on_each_member's_sign": {"agree": 3, "disagree": 0}, "on_each_pair's_order": {"agree": 3, "disagree": 0}}, "all methods": {"on_each_member's_sign": {"agree": 3, "disagree": 0}, "on_each_pair's_order": {"agree": 0, "disagree": 2, "too_close_to_tell": 1}}, "HSE06-D3(BJ) against r²SCAN+rVV10": {"on_each_member's_sign": {"agree": 3, "disagree": 0}, "on_each_pair's_order": {"agree": 3, "disagree": 0}, "mean_difference": -0.427, "mean_absolute_difference_as_percent_of_the_mean_size": 11.9, "mean_absolute_difference_in_changes_between_members_as_percent_of_their_mean_size": 18.9}, "rev-vdW-DF2 against r²SCAN+rVV10": {"on_each_member's_sign": {"agree": 3, "disagree": 0}, "on_each_pair's_order": {"agree": 3, "disagree": 0}, "mean_difference": -0.733, "mean_absolute_difference_as_percent_of_the_mean_size": 20.5, "mean_absolute_difference_in_changes_between_members_as_percent_of_their_mean_size": 31.1}, "ωB97M-V against r²SCAN+rVV10": {"on_each_member's_sign": {"agree": 3, "disagree": 0}, "on_each_pair's_order": {"agree": 3, "disagree": 0}, "mean_difference": -0.2, "mean_absolute_difference_as_percent_of_the_mean_size": 5.6, "mean_absolute_difference_in_changes_between_members_as_percent_of_their_mean_size": 2.7}, "RPBE against r²SCAN+rVV10": {"on_each_member's_sign": {"agree": 3, "disagree": 0}, "on_each_pair's_order": {"agree": 0, "disagree": 2, "too_close_to_tell": 1}, "mean_difference": -1.72, "mean_absolute_difference_as_percent_of_the_mean_size": 48.0, "mean_absolute_difference_in_changes_between_members_as_percent_of_their_mean_size": 117.6}}}, {"quantity": "the energy of the whole removal from the bulk crystal, in eV", "methods_and_checks": ["A model of a step in thermal atomic layer etching. Materials and reagents are varied systematically, so this pair needn't be a known or workable etch. Each value is the energy of its equation's right side less the left, so a large positive one is a very unfavourable step. What isn't in square brackets is a gas. Each gas is the one written molecule, though some would condense or form dimers, as those of Al and Ga do strongly. Plane-wave PAW DFT, with no zero-point terms. Learned potentials proposed the structures, r²SCAN+rVV10 converged them, and any other method is a single point on those. RPBE has no dispersion term, so can put a state that dispersion binds, as it does a large adsorbed molecule, far too high. This sort missed our check against the temperatures at which chlorosilanes and TiCl₄ begin to etch fluoride powders, which tests only an order. Over 17 cases, the energy of an atom's whole removal from one flat face in r²SCAN+rVV10 put 28 of 38 like pairs (74%) in the measured order, where the mark was 75% and chance gives 50%. Those cases rest on seven slabs, and no other ligand or sort of surface was tested. With two or more ligands on the atom, one search alone can miss a far lower form. "], "members": [{"member": "1", "note": "[Ga's share of the crystal] + Hhfac → GaF₂(hfac) + HF.", "r²SCAN+rVV10": 2.07, "HSE06-D3(BJ)": 1.71, "rev-vdW-DF2": 1.53, "RPBE": 0.64, "ωB97M-V": 1.92}, {"member": "2", "note": "[Ga's share of the crystal] + 2 Hhfac → GaF(hfac)₂ + 2 HF.", "r²SCAN+rVV10": 1.85, "HSE06-D3(BJ)": 1.54, "rev-vdW-DF2": 1.43, "RPBE": 0.76, "ωB97M-V": 1.68}, {"member": "3", "note": "[Ga's share of the crystal] + 3 Hhfac → Ga(hfac)₃ + 3 HF. Its own record lists a doubt.", "r²SCAN+rVV10": 1.33, "HSE06-D3(BJ)": 1.11, "rev-vdW-DF2": 1.02, "RPBE": 0.77, "ωB97M-V": 1.15}], "agreement": {"margin": 0.03, "all methods but RPBE": {"on_each_member's_sign": {"agree": 3, "disagree": 0}, "on_each_pair's_order": {"agree": 3, "disagree": 0}}, "all methods": {"on_each_member's_sign": {"agree": 3, "disagree": 0}, "on_each_pair's_order": {"agree": 0, "disagree": 2, "too_close_to_tell": 1}}, "HSE06-D3(BJ) against r²SCAN+rVV10": {"on_each_member's_sign": {"agree": 3, "disagree": 0}, "on_each_pair's_order": {"agree": 3, "disagree": 0}, "mean_difference": -0.297, "mean_absolute_difference_as_percent_of_the_mean_size": 17.0, "mean_absolute_difference_in_changes_between_members_as_percent_of_their_mean_size": 18.9}, "rev-vdW-DF2 against r²SCAN+rVV10": {"on_each_member's_sign": {"agree": 3, "disagree": 0}, "on_each_pair's_order": {"agree": 3, "disagree": 0}, "mean_difference": -0.423, "mean_absolute_difference_as_percent_of_the_mean_size": 24.2, "mean_absolute_difference_in_changes_between_members_as_percent_of_their_mean_size": 31.1}, "ωB97M-V against r²SCAN+rVV10": {"on_each_member's_sign": {"agree": 3, "disagree": 0}, "on_each_pair's_order": {"agree": 3, "disagree": 0}, "mean_difference": -0.167, "mean_absolute_difference_as_percent_of_the_mean_size": 9.5, "mean_absolute_difference_in_changes_between_members_as_percent_of_their_mean_size": 4.1}, "RPBE against r²SCAN+rVV10": {"on_each_member's_sign": {"agree": 3, "disagree": 0}, "on_each_pair's_order": {"agree": 0, "disagree": 2, "too_close_to_tell": 1}, "mean_difference": -1.03, "mean_absolute_difference_as_percent_of_the_mean_size": 58.7, "mean_absolute_difference_in_changes_between_members_as_percent_of_their_mean_size": 117.6}}}]}